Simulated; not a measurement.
{"formula": "Ba3MgMo2O9", "space_group": "C2", "property": "altermagnetism and spin splitting", "method": {"name": "r²SCAN+U (U = 2.7 eV on Mo)", "program": "dft", "known_error": "Its classing of a given order agreed with a second analysis for all 137 antiferromagnets in our tests, so it is as sure as the calculated order and structure."}, "notes": ["These values belong to the calculated collinear order, which may well not be the real one, and another order would have others.", "The remaining notes are on the crystal's structure and ground state.", "The gap in r²SCAN+U may be too narrow, but a U on Mo or W can also open a gap in a crystal that is really a metal.", "r²SCAN+U can choose the wrong magnetic order, or give one to a crystal that really has none.", "A U can give moments to a compound with one d electron that really has none, as it does the metal SrVO₃, and VO₂, whose ions really pair.", "With a U, an order of the d orbitals can distort a crystal far more than it really does."], "values": {"is_altermagnet": false, "largest_spin_moment_within_a_sphere_μB": 0.49, "best_other_order_less_best_altermagnet_meV_per_magnetic_atom": -26}, "structure": {"cell": {"a": 10.031, "b": 5.716, "c": 7.052, "beta": 90.93}, "sites": [["Ba", "2a", 0, 0, 0], ["Ba", "4c", 0.1665, 0.4946, 0.3361], ["Mg", "2b", 0, 0.9993, 0.5], ["Mo", "4c", 0.1658, 0.4945, 0.8248], ["O", "2a", 0, 0.4987, 0], ["O", "4c", 0.0862, 0.2519, 0.6735], ["O", "4c", 0.0877, 0.736, 0.681], ["O", "4c", 0.1726, 0.9913, 0.3285], ["O", "4c", 0.247, 0.2735, 0.0012]], "relaxed_in": "r²SCAN+U (U = 2.7 eV on Mo)", "starting_structure": "a calculated one from the Alexandria database"}, "ground_state": {"method": "r²SCAN+U", "program": "dft", "energy_above_hull_meV_per_atom": 12, "magnetic_order": "antiferromagnetic"}, "notes_on_the_results": {"notes": ["In the calculated order, spins are parallel out to 4.12 Å, and opposed in all of the Mo–Mo pairs at 4.18 Å and in all at 5.62 Å. The real crystal's pattern can be another.", "It isn't an altermagnet, since a translation takes one spin's atoms to the other's, which makes the two spins' bands the same at every k-point. Of the orders that were searched, the best altermagnet lies 26 meV per Mo higher. That compares the best order of each sort on the structure and k-points of the search's rougher runs, and so leaves out what each gains by relaxing.", "The remaining notes are on the crystal's structure and ground state.", "The crystal's relaxation began in space group P-3m1 with 15 atoms in the primitive cell, and didn't keep that symmetry."]}}